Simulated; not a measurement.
{"formula": "Rb3TlPu2O9", "space_group": "P-3m1", "property": "refractive index and optical absorption", "method": {"name": "r²SCAN by independent particles, moved to HSE06's gap, without excitons, local fields, phonons or spin–orbit coupling", "program": "dft", "known_error": "We have no test on magnets, and in our tests on 54 other crystals with direct gaps over 1.2 eV, it missed the refractive index measured below the gap by 3% on average."}, "notes": ["In a magnet one shift for all transitions is crude, and those within an ion's own shell, which colour many such crystals, are missing. With Tl and Pu, spin–orbit coupling could lower the edge by anything from almost nothing to about 1.2 eV, and no value from this spectrum is corrected for that. If p, d or f levels of Tl and Pu form a band edge, spin–orbit coupling mixes them, which can brighten a weak or forbidden transition, though not one that parity forbids, and can shrink the spread between polarisations. r²SCAN misplaces the f levels of Pu, so the transitions from or to them are unreliable.", "Spin–orbit coupling, which is left out, splits a partly filled f shell, and may change the gap and this spectrum markedly.", "The onsets share the error of HSE06's gap. We have no test on such magnets, and in our tests on four magnetic dioxides of actinides HSE06 missed the measured gap by 0.3 eV on average.", "The remaining notes are on the crystal's structure and ground state.", "A partly filled 5f shell has several states in r²SCAN, and a calculation can end in one that is up to 0.1 eV per atom above the lowest, with another gap and another ranking of the magnetic orders.", "r²SCAN puts the filled 5f levels of plutonium too high and the empty ones too low, so the real gap may be much wider than r²SCAN's, as it was by 1.5 to 2 eV in our tests of three dioxides.", "With spin–orbit coupling a gap in r²SCAN is usually too narrow, so it needn't be nearer the real one than the gap without.", "r²SCAN can choose the wrong magnetic order, or give one to a crystal that really has none."], "caution": "Some of these results are doubtful; see the notes after them.", "values": {"refractive_index_at_long_wavelengths": 2.55, "electronic_permittivity": 6.52, "refractive_index_at_589_nm": 3.57, "refractive_index_at_589_nm_by_polarisation": {"across c": 3.41, "along c": 3.88}, "birefringence_at_long_wavelengths": 0.027, "birefringence_at_589_nm": 0.474, "abbe_number": null, "onset_of_direct_absorption_at_1_per_μm_eV": 1.83, "onset_above_band_gap_eV": 0.06, "onset_of_direct_absorption_at_10_per_μm_eV": 2.1, "direct_absorption_at_589_nm_per_μm": 12, "efficiency_of_an_ideal_solar_cell_0.5_μm_thick_by_direct_absorption_percent": 24.6}, "structure": {"cell": {"a": 6.191, "c": 7.788}, "sites": [["Rb", "1a", 0, 0, 0], ["Rb", "2d", "1/3", "2/3", 0.3474], ["Tl", "1b", 0, 0, 0.5], ["Pu", "2d", "1/3", "2/3", 0.8506], ["O", "3e", 0.5, 0, 0], ["O", "6i", 0.1874, 0.8126, 0.7074]], "relaxed_in": "r²SCAN", "starting_structure": "a calculated one from the Alexandria database"}, "ground_state": {"method": "r²SCAN", "program": "dft", "energy_above_hull_meV_per_atom": 87, "magnetic_order": "antiferromagnetic", "kind_of_order_is_decided_in_this_method": false}, "notes_on_the_results": {"notes": ["Every transition is moved up by 0.90 eV, which makes the least direct gap 1.81 eV, as in HSE06. The band gap in HSE06 is 1.77 eV, and without phonons nothing is absorbed between the two.", "The transition across r²SCAN's least direct gap, at A, is weak: its Kane energy 2|p|²/m is 0.17 eV, as a mean over polarisations (0.25 across c and 0.00 along c). That is summed over the 2 transitions within about 0.03 eV of the lowest. The first transition at that point whose mean Kane energy is 1 eV or more lies 0.86 eV higher.", "Some polarisation reaches 1 per μm at 1.82 eV, and at 1.96 eV all of them do, a spread of 0.14 eV. By axis, it is first reached at 1.82 eV across c and 1.96 eV along c.", "Up to 9 eV, the mean ε₂, smoothed by 0.1 eV, has 5 peaks, of which the lowest in energy and the most prominent are 3.3 at 2.1 eV, 11 at 2.9 eV, 7.8 at 4.2 eV and 5.4 at 5.9 eV.", "Light of 589 nm lies above the direct gap, so the index there is the real part of a complex one, which we haven't tested and which can change fast with the wavelength. The mean index rises by 0.0962 from 656 to 486 nm, for an Abbe number of 26.7, which doesn't count, since the crystal absorbs at or near those wavelengths.", "Sunlight (AM1.5G) offers 20.6 mA/cm² above the band gap of 1.77 eV, of which a film 500 nm thick on a mirror, with no reflection at its front, absorbs 18.3. With only the radiative loss of a perfect absorber with that gap, a film's efficiency would be 24.6%.", "The remaining notes are on the crystal's structure and ground state.", "The ground state's moments on plutonium are the spins alone, without the orbital moments that spin–orbit coupling brings. The real moments on plutonium, and their order, may be quite different, or they may vanish.", "The magnetic order is undecided, since a last start reached a state below the one that is given, and no other orders were tried there.", "Relaxed from the opposed order's symmetrised structure, with the net moment held at 4 μB in the primitive cell, the crystal reaches a state with parallel spins that lies 30 meV per Pu below the state that is given. That shifts atoms by up to 0.23 Å, and the gain includes any tilts or other moves that come with it."]}, "run_times": {"this_property": ["HSE06 single point with band energies (15 atoms, 36 k-points, bands at 3 k-points, spin-polarised): 5.0 min on 16 vCPUs (Intel Xeon).", "PBEsol+U single point, 2 runs (15 atoms, 18 k-points, spin-polarised): 28 s each on 4 vCPUs (Intel Xeon).", "PBEsol+U search for the lowest filling of the orbitals (15 atoms, 18 k-points, spin-polarised, light settings): 17 s on 4 vCPUs (Intel Xeon).", "HSE06 single point (15 atoms, 36 k-points, spin-polarised): 2.2 min on 16 vCPUs (Intel Xeon).", "r²SCAN single point with independent-particle optics, 2 runs (15 atoms, 144 k-points, spin-polarised): 2.2 min (1 k-point for the optics, 45 empty bands) and 73 min (77 empty bands, k·p interpolation between the k-points) on 4 vCPUs (Intel Xeon).", "Together these used 7.0 vCPU-hours."]}}